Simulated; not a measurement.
{"formula": "Ba4CrAs4", "space_group": "P4_2/nmc", "property": "relaxed structure and formation energy", "method": {"name": "r²SCAN+rVV10", "program": "dft"}, "notes": ["A learned potential took the relaxation's first steps, and DFT finished it. No distortion of lower symmetry was looked for, except any that an order of spins or orbitals brings, so the crystal may be unstable against one.", "The hull is built from a list of measured and predicted phases of these elements, in the same method. Most of those were relaxed by a learned potential and then loosely by DFT, which in a few left the potential's cell as it was.", "In our tests the cohesive energies of 22 transition metals missed by 0.4 eV per atom on average, and a compound carries its elements' errors in proportion.", "Our list of phases has no other structure of this formula, so none was compared.", "r²SCAN puts the magnetic metals Cr, Fe and Co too low in energy beside many of their compounds, so one that has been made can seem unstable, most of all where that element is among its competing phases. In our tests, the formation energies of CoSb, Co₂P, Zr₂Co, HfCo₂, FeGe, FeSi and Cr₃Si lay about 0.1 to 0.2 eV per atom above measured ones, but those of Pt's alloys with Cr or Fe (CrPt₃, FePt, FePt₃ and Fe₃Pt) lay about as far below.", "Its gap is called direct or indirect in the zone of the magnetic cell, which is twice as large as the crystal's primitive cell and folds its bands.", "Without a U, the gap in r²SCAN+rVV10 of a compound with moments on an open d shell can be several times too narrow.", "r²SCAN+rVV10 can choose the wrong magnetic order, or give one to a crystal that really has none."], "structure": {"origin_choice": 2, "cell": {"a": 9.34, "c": 6.871}, "sites": [["Ba", "8g", 0.25, 0.0233, 0.5772], ["Cr", "2a", 0.75, 0.25, 0.75], ["As", "8g", 0.25, 0.5321, 0.0592]], "relaxed_in": "r²SCAN+rVV10", "before_relaxation": {"source": "a calculated one from the Alexandria database", "space_group": "P4_2/nmc", "origin_choice": 2, "cell": {"a": 9.436, "c": 6.934}, "sites": [["Ba", "8g", 0.25, 0.0231, 0.5756], ["Cr", "2a", 0.75, 0.25, 0.75], ["As", "8g", 0.25, 0.5338, 0.06]]}}, "values": {"formation_energy_eV_per_atom": -1.11, "energy_above_hull_meV_per_atom": 75, "cohesive_energy_eV_per_atom": 3.88, "band_gap_eV": 0.39, "gap_is_direct": false, "least_direct_gap_eV": 0.48, "density_g_per_cm3": 4.99, "volume_Å3_per_atom": 33.3, "magnetic_order": "antiferromagnetic", "kind_of_order_is_decided_in_this_method": true, "net_moment_μB_per_formula_unit": 0.0, "dimensions_of_bonding": 3, "is_polar": false, "nearest_neighbours_Å": {"Cr–As": 2.42, "Ba–As": 3.35}, "neighbours": {"Ba": "6 As at 3.35 to 3.60 Å and 1 Cr at 3.40 Å [BaAs₆ octahedron, angles 68 to 102°]", "Cr": "4 As at 2.42 Å [CrAs₄ tetrahedron, angles 107 to 114°]", "As": "1 Cr at 2.42 Å and 6 Ba at 3.35 to 3.60 Å"}, "lowest_mixture_of_other_formulas": [{"formula": "Ba5As4", "space_group": "Cmce", "share_of_atoms": 0.625, "formation_energy_eV_per_atom": -1.375, "structure_is_by_analogy": true}, {"formula": "BaCr2As2", "space_group": "I4/mmm", "share_of_atoms": 0.278, "formation_energy_eV_per_atom": -0.748, "structure_is_from": "the Materials Project"}, {"formula": "Ba3As4", "space_group": "Fdd2", "share_of_atoms": 0.097, "formation_energy_eV_per_atom": -1.213, "structure_is_by_analogy": true}], "energy_above_that_mixture_meV_per_atom": 75}, "notes_on_the_results": {"notes": ["Through its 6 As, Ba shares a face with 1 Cr, edges with 12 Ba, and corners with 6 Ba (Ba–As–Ba 161 to 163°) and 3 Cr. Through its 4 As, Cr shares faces with 4 Ba, and corners with 12 Ba.", "The formation energy is relative to bcc Ba, antiferromagnetic bcc Cr and grey As."], "on_the_method": {"known_error": "On compounds with a large volume per atom in our tests, it missed measured formation enthalpies by 0.06 eV per atom and volumes by 1.7% on average. Its competing phases and elements may have used any of our builds. Put on one zero, their energies agreed within 0.13 meV per atom in nine of ten, but about one magnetic run in fifty ended in another state."}}, "run_times": {"relaxation_and_ground_state": ["The learned potential PET-OMat, first guess at the structure, which DFT may not use (18 atoms): 13 s on 4 vCPUs (AMD EPYC).", "r²SCAN+rVV10 single point, 2 runs (18 atoms): 21 s (45 k-points, light settings) and 31 s (16 k-points, spin-polarised) on 4 vCPUs (Intel Xeon).", "r²SCAN+rVV10 single point, 10 runs (spin-polarised): from 6 s (18 atoms, 54 k-points, light settings) to 69 s (36 atoms, 36 k-points) on 16 vCPUs, summing to 4.5 min.", "r²SCAN+rVV10 relaxation (18 atoms, 45 k-points, spin-polarised, 5 steps): 10 s on 16 vCPUs (AMD EPYC).", "r²SCAN+rVV10 single point with band energies, 2 runs (36 atoms, 36 k-points, spin-polarised): 56 s (bands at 16 k-points) and 2.5 min (bands at 43 k-points) on 16 vCPUs (Intel Xeon).", "Together these used 2.2 vCPU-hours."]}}